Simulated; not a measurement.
{"formula": "Ho2Co12P7", "space_group": "P-6", "property": "electric field gradients and quadrupole couplings", "method": {"name": "r²SCAN", "program": "our DFT code", "known_error": "In our tests on 74 crystals, none a known magnet or with a U, 83 quadrupole couplings lay typically 10% from the measured ones, but small ones can be far off, and in four salts with nearly degenerate d orbitals Fe's Mössbauer splittings were mostly 1.6 to 3 times too large."}, "notes": ["The gradients are for atoms at rest. Vzz is the tensor's principal value of largest size. A coupling is the size of eQVzz/h, for the isotope's tabulated quadrupole moment Q (Stone, IAEA, INDC(NDS)-0833, 2021). A site's number counts its element's sites in the structure's order.", "The gradients are those of the magnetic state, whose order, uneven filling of the orbitals or slight distortion can give a site a gradient or an asymmetry that the structure's symmetry forbids. Where it makes a site's atoms differ, the largest is given. An NQR line leaves out the hyperfine field of that order, which would split it.", "In our tests on five metals of lanthanides with 4f in the core, each relaxed in both codes, our DFT code's and VASP's gradients at atoms other than the lanthanide and Pt differed by up to a quarter, and small ones and their asymmetries by more.", "Any hyperfine field from the 4f moments of Ho is left out.", "The remaining notes are on the crystal's structure and ground state.", "Ho is calculated as trivalent, with its 4f electrons held in the core, so their moment and levels are left out. Its PAW file is pslibrary's, regenerated with an added f projector that was set by agreement with VASP.", "r²SCAN puts the magnetic metals Cr, Fe and Co too low in energy beside many of their compounds, so one that has been made can seem unstable, most of all where that element is among its competing phases.", "r²SCAN can give a metal moments that are too large, or that the real one lacks, and can choose the wrong order."], "caution": "Some of these results are doubtful; see the notes after them.", "structure": {"cell": {"a": 8.905, "c": 3.584}, "sites": [["Ho", "1a", 0, 0, 0], ["Ho", "1d", "1/3", "2/3", 0.5], ["Co", "3j", 0.0986, 0.3931, 0], ["Co", "3j", 0.3937, 0.2143, 0], ["Co", "3k", 0.0488, 0.7662, 0.5], ["Co", "3k", 0.54, 0.1087, 0.5], ["P", "1e", "2/3", "1/3", 0], ["P", "3j", 0.0759, 0.6304, 0], ["P", "3k", 0.2629, 0.0412, 0.5]], "relaxed_in": "r²SCAN", "starting_structure": "a calculated one from the Materials Project"}, "values": {"sites": {"Ho1": {"Vzz_1e21_V_per_m2": null}, "Ho2": {"Vzz_1e21_V_per_m2": null}, "Co1": {"Vzz_1e21_V_per_m2": -2.38, "asymmetry": 0.15, "Vzz_axis": "at right angles to c", "isotope": "59Co", "quadrupole_coupling_size_MHz": 24.1, "highest_NQR_line_MHz": 5.16}, "Co2": {"Vzz_1e21_V_per_m2": -2.67, "asymmetry": 0.19, "Vzz_axis": "at right angles to c", "isotope": "59Co", "quadrupole_coupling_size_MHz": 27.1, "highest_NQR_line_MHz": 5.79}, "Co3": {"Vzz_1e21_V_per_m2": -1.57, "asymmetry": 0.29, "Vzz_axis": "at right angles to c", "isotope": "59Co", "quadrupole_coupling_size_MHz": 15.9, "highest_NQR_line_MHz": 3.38}, "Co4": {"Vzz_1e21_V_per_m2": -1.75, "asymmetry": 0.22, "Vzz_axis": "at right angles to c", "isotope": "59Co", "quadrupole_coupling_size_MHz": 17.8, "highest_NQR_line_MHz": 3.79}, "P1": {"Vzz_1e21_V_per_m2": 5.03, "asymmetry": 0.0}, "P2": {"Vzz_1e21_V_per_m2": -2.07, "asymmetry": 0.24}, "P3": {"Vzz_1e21_V_per_m2": 0.46, "asymmetry": 0.52}}}, "ground_state": {"method": "r²SCAN", "program": "our DFT code", "energy_above_hull_meV_per_atom": 1, "magnetic_order_without_4f_moments": "ferromagnetic"}, "notes_on_the_results": {"notes": ["In 10²¹ V/m², Vzz comes out as −0.61 (asymmetry 0.00) at Ho1 and −3.21 (asymmetry 0.00) at Ho2. That isn't given as a value, since the 4f electrons are frozen as a round shell, which leaves out their own gradient.", "By Löwdin's projections, Co1's d orbitals hold 8.00 electrons, and dxy + dx²−y² − (dxz + dyz)/2 − dz² is −0.03, with z along the axis of Vzz; Co2's d orbitals hold 8.03 electrons, and dxy + dx²−y² − (dxz + dyz)/2 − dz² is −0.04, with z along the axis of Vzz; Co4's d orbitals hold 7.90 electrons, and dxy + dx²−y² − (dxz + dyz)/2 − dz² is −0.01, with z along the axis of Vzz. These counts move charge from anions to cations, so they compare only between sites with like neighbours, and to about 0.03 electron. A positive imbalance makes Vzz more positive, but uneven p orbitals, which aren't counted, often outweigh it.", "At P1, P2 and P3, a coarser mesh of k-points may change the gradient by up to a quarter, or by 0.04 × 10²¹ V/m² where it is small."]}, "run_times": {"this_property": ["Our DFT code, r²SCAN single point with electric field gradients, 2 runs (21 atoms, spin-polarised): 1.9 min (504 k-points) and 3.0 min (882 k-points) on 16 vCPUs (AMD EPYC).", "Our DFT code, r²SCAN single point (21 atoms, 504 k-points, spin-polarised): 2.1 min on 16 vCPUs (AMD EPYC).", "Together these used 1.9 vCPU-hours."]}}